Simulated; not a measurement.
{"formula": "Ca4IrIn", "space_group": "C2/c", "property": "Bader charges", "method": {"name": "r²SCAN, with Bader's analysis of the density", "program": "our DFT code", "known_error": "In our tests on over 100 crystals, our DFT code's and VASP's mean charges of an element differed by 0.01 e in the median, and by about 0.3 e at most, in perchlorates, where our DFT code's match a calculation with all the electrons."}, "notes": ["Sites are numbered by element in the order of the structure's list, and are given only where an element's atoms differ by 0.05 e or more.", "A Bader charge is not an oxidation state: in a salt it's usually smaller, and in an alloy it also counts how the atoms share the space.", "Our own script averages the atoms' charges, and gives any maximum of the density on a bond between two like atoms of a non-metal or metalloid to those atoms.", "Electrons between the atoms, as in an electride, count as an atom's unless the density has a maximum there.", "The values leave out spin–orbit coupling."], "structure": {"cell": {"a": 9.011, "b": 13.688, "c": 6.109, "beta": 110.07}, "sites": [["Ca", "8f", 0.1113, 0.1658, 0.0579], ["Ca", "8f", 0.216, 0.4286, 0.3597], ["Ir", "4e", 0, 0.0012, 0.25], ["In", "4e", 0, 0.633, 0.25]], "relaxed_in": "r²SCAN", "starting_structure": "a calculated one from the Alexandria database"}, "values": {"mean_charges_e": {"Ca": 1.22, "Ir": -2.23, "In": -2.65}, "charges_of_unlike_sites_e": {"Ca1": 1.19, "Ca2": 1.25}, "mean_basin_volumes_Å3": {"Ca": 17.8, "Ir": 38.1, "In": 67.6}}, "ground_state": {"method": "r²SCAN", "program": "our DFT code", "energy_above_hull_meV_per_atom": 0, "magnetic_order": "none"}, "run_times": {"this_property": ["Our DFT code, r²SCAN single point with Bader charges (12 atoms, 288 k-points): 19 s on 16 vCPUs (AMD EPYC)."]}}